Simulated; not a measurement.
{"formula": "CsRbPuBr6", "space_group": "Cc", "property": "relaxed structure and formation energy", "method": {"name": "r²SCAN+U (U = 1 eV on Pu)", "program": "dft", "known_error": "On 18 oxides and halides of Np and Pu in our tests, each left out of the fit of its elements' energies, it missed measured formation enthalpies by 0.04 eV per atom on average, but, partly against estimated enthalpies, it put some halides 0.05 to 0.27 too low."}, "notes": ["A learned potential took the relaxation's first steps, and DFT finished it. No distortion of lower symmetry was looked for, except any that an order of spins or orbitals brings, so the crystal may be unstable against one.", "The values with spin–orbit coupling rest on a further run, with no atom moved and the spins started along c. All the others leave it out.", "The hull is built from a list of measured and predicted phases of these elements, in the same method. Most of those were relaxed by a learned potential and then loosely by DFT, which in a few left the potential's cell as it was.", "The energies of the metals with a U, and of O₂, F₂ and Cl₂, each have a shift that is fitted to measured formation enthalpies.", "The density takes Pu's mass number as 244.", "A label such as Br1 counts that element's sites, in the structure's order.", "The formation energy is relative to bcc Cs, bcc Rb, Pu's fitted energy and solid Br₂.", "Our list of phases has no other structure of this formula, so none was compared.", "The moments on plutonium are the spins alone, without the orbital moment, which opposes the spin and is usually as large or larger. The real moments on plutonium, and their order, may be quite different, or they may vanish.", "Plutonium has no stable isotope, so this crystal is radioactive.", "The formation energy isn't corrected for spin–orbit coupling.", "In our tests on NpO₂ and PuO₂, the gap in r²SCAN+U was 0.9 to 1.4 eV too narrow (against the measured gaps in McCleskey et al., J. Appl. Phys. 113, 013515, 2013).", "With spin–orbit coupling a gap in r²SCAN+U is usually too narrow, so it needn't be nearer the real one than the gap without.", "r²SCAN+U can choose the wrong magnetic order, or give one to a crystal that really has none."], "caution": "Some of these results are doubtful; see the notes after them.", "structure": {"cell": {"a": 7.8, "b": 13.744, "c": 12.66, "beta": 90.1}, "sites": [["Cs", "4a", 0, 0.0026, 0], ["Rb", "4a", 0.0041, 0.3316, 0.2518], ["Pu", "4a", 0.0015, 0.3368, 0.8694], ["Br", "4a", 0.0273, 0.166, 0.7552], ["Br", "4a", 0.2328, 0.0926, 0.2495], ["Br", "4a", 0.2383, 0.4356, 0.748], ["Br", "4a", 0.2581, 0.2638, 0.9974], ["Br", "4a", 0.2693, 0.2553, 0.5], ["Br", "4a", 0.4825, 0.0041, 0.9894]], "relaxed_in": "r²SCAN+U (U = 1 eV on Pu)", "before_relaxation": {"source": "a calculated one from the Alexandria database", "space_group": "P-31c", "cell": {"a": 8.459, "c": 13.97}, "sites": [["Cs", "2b", 0, 0, 0], ["Rb", "2c", "1/3", "2/3", 0.25], ["Pu", "2d", "2/3", "1/3", 0.25], ["Br", "12i", 0.063, 0.4022, 0.6351]]}}, "values": {"formation_energy_eV_per_atom": -1.862, "energy_above_hull_meV_per_atom": 6, "band_gap_eV": 1.27, "gap_is_direct": false, "least_direct_gap_eV": 1.34, "density_g_per_cm3": 4.61, "volume_Å3_per_atom": 37.7, "magnetic_order": "ferromagnetic", "kind_of_order_is_decided_in_this_method": false, "net_moment_μB_per_formula_unit": 4.0, "band_gap_with_spin_orbit_eV": 1.17, "dimensions_of_bonding": 3, "is_polar": true, "nearest_neighbours_Å": {"Pu–Br": 2.76, "Rb–Br": 3.68, "Cs–Br": 3.77}, "neighbours": {"Cs": "12 Br at 3.77 to 4.12 Å [CsBr₁₂ cuboctahedron]", "Rb": "12 Br at 3.68 to 4.22 Å [RbBr₁₂ anticuboctahedron]", "Pu": "6 Br at 2.76 Å [PuBr₆ octahedron, angles 86 to 94°]", "Br1, Br2, Br4, Br5 and Br6": "1 Pu at 2.76 Å, 2 Rb at 3.72 to 4.17 Å and 2 Cs at 3.77 to 4.12 Å", "Br3": "1 Pu at 2.76 Å, 2 Rb at 3.68 and 4.22 Å and 2 Cs at 3.84 and 3.90 Å"}, "lowest_mixture_of_other_formulas": [{"formula": "Cs2PuBr6", "space_group": "Fm-3m", "share_of_atoms": 0.5, "formation_energy_eV_per_atom": -1.897, "structure_is_by_analogy": true}, {"formula": "Rb2PuBr6", "space_group": "P4/mnc", "share_of_atoms": 0.5, "formation_energy_eV_per_atom": -1.839, "structure_is_by_analogy": true}], "energy_above_that_mixture_meV_per_atom": 6}, "notes_on_the_results": {"notes": ["Another state ties with parallel spins, which are shown by convention.", "The crystal's relaxation moved far from the starting structure.", "The crystal's relaxation began in space group P-31c with 18 atoms in the primitive cell, and didn't keep that symmetry.", "The magnetic order is undecided, since the lowest states are too close to rank with confidence. The spins lie 7.8 Å or more apart and hardly couple, so they would be paramagnetic at all but the lowest temperatures.", "The gap depends on the order: in r²SCAN+U and on the same k-points, another state, with opposed spins and no net moment, has a gap that is 0.05 eV wider.", "Occupations of the f shells' natural orbitals, out of 1 for each spin, with U = 1 eV on Pu: Pu, majority 0.99 × 4, 0.23, 0.22, 0.10 and minority 0.11 × 2, 0.09, 0.03 × 3, 0.00. These 5f orbitals are found without spin–orbit coupling, which would mix them, so the real states are combinations of them.", "The electrons with a U may settle in several states, and this is the lowest that a search found in this cell. The orbitals with a U have less symmetry than the starting structure, and the atoms were free to follow. An order of f orbitals can distort a crystal far more here than it really does.", "The band gap is indirect, from Γ to the zone-boundary point k = (0, 1, 0). Both edges of the gap belong to the majority spin. The least direct gap within one spin lies at Γ. Here k is in the reciprocal axes of the conventional cell."]}, "run_times": {"relaxation_and_ground_state": ["The learned potential PET-OMat, first guess at the structure, which DFT may not use (18 atoms): 9 s on 4 vCPUs (AMD EPYC).", "r²SCAN+U single point, 9 runs (18 atoms, spin-polarised): from 74 s (12 k-points, light settings) to 7.0 min (24 k-points, light settings) on 4 vCPUs (Intel Xeon), summing to 27 min.", "r²SCAN+U single point, 13 runs (spin-polarised): from 31 s (18 atoms, 12 k-points, light settings) to 2.9 min (36 atoms, 12 k-points, light settings) on 16 vCPUs, summing to 14 min.", "r²SCAN+U search for the lowest filling of the orbitals, 3 runs (18 atoms, spin-polarised, light settings): from 37 s to 6.0 min (both of those: 4 k-points) on 4 vCPUs (Intel Xeon), summing to 12 min.", "r²SCAN+U relaxation, 6 runs (spin-polarised): from 73 s (18 atoms, 18 k-points, 2 steps) to 28 min (36 atoms, 54 k-points, 2 steps) on 16 vCPUs (Intel Xeon), summing to 49 min.", "r²SCAN+U relaxation, unconverged (18 atoms, 18 k-points, spin-polarised, 30 steps): 36 min on 16 vCPUs (Intel Xeon).", "r²SCAN+U relaxation, with its SCF unconverged (18 atoms, 18 k-points, spin-polarised): 2.9 min on 16 vCPUs (Intel Xeon).", "r²SCAN+U single point with band energies, 3 runs (18 atoms, spin-polarised): from 61 s (12 k-points, bands at 11 k-points) to 6.1 min (108 k-points, bands at 62 k-points) on 16 vCPUs (Intel Xeon), summing to 11 min.", "r²SCAN+U+SOC single point with band energies (18 atoms, 12 k-points, bands at 11 k-points): 5.8 min on 16 vCPUs (Intel Xeon).", "r²SCAN+U+SOC single point with band energies (18 atoms, 12 k-points, with a search for the band edges over many further k-points): 29 min on 32 vCPUs (Intel Xeon).", "Together these used 50 vCPU-hours."]}}